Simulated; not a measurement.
{"formula": "YMg4Zn2", "space_group": "P4_2/mnm", "property": "relaxed structure and formation energy", "method": {"name": "r²SCAN", "program": "dft", "known_error": "On alloys and other crystals with few anions or none in our tests, it missed measured formation enthalpies by 0.05 eV per atom and volumes by 1.5% on average. Its competing phases and elements may have used any of our builds. Put on one zero, their energies agreed within 0.13 meV per atom in nine of ten, but about one magnetic run in fifty ended in another state."}, "notes": ["DFT took every step of the relaxation. No distortion of lower symmetry was looked for, except any that an order of spins or orbitals brings, so the crystal may be unstable against one.", "The hull is built from a list of measured and predicted phases of these elements, in the same method. Most of those were relaxed by a learned potential and then loosely by DFT, which in a few left the potential's cell as it was.", "In our tests the cohesive energies of 22 transition metals missed by 0.4 eV per atom on average, and a compound carries its elements' errors in proportion.", "The states at the Fermi level are averaged over about 0.1 eV.", "The formation energy is relative to hcp Y (ferromagnetic in r²SCAN, unlike the real metal; the moments lower that metal by about 40 meV per Y atom), hcp Mg and hcp Zn.", "Our list of phases has no other structure of this formula, so none was compared."], "caution": "Some of these results are doubtful; see the notes after them.", "values": {"formation_energy_eV_per_atom": -0.147, "energy_above_hull_meV_per_atom": 59, "cohesive_energy_eV_per_atom": 2.13, "band_gap_eV": 0.0, "states_at_fermi_level_per_eV_per_atom": 0.42, "unenhanced_sommerfeld_coefficient_mJ_per_K2_per_mol_of_atoms": 0.98, "density_g_per_cm3": 3.55, "volume_Å3_per_atom": 21.2, "magnetic_order": "none", "dimensions_of_bonding": 3, "is_polar": false, "nearest_neighbours_Å": {"Mg–Zn": 2.7, "Y–Zn": 3.29}, "neighbours": {"Y": "6 Zn (4 at 3.29 and 2 at 3.35 Å) and 12 Mg (4 at 3.58 and 8 at 3.63 Å)", "Mg": "3 Zn (1 at 2.70 and 2 at 2.76 Å), 6 Mg (1 at 2.84, 1 at 3.05 and 4 at 3.09 Å) and 3 Y (1 at 3.58 and 2 at 3.63 Å)", "Zn": "6 Mg (2 at 2.70 and 4 at 2.76 Å) and 3 Y (2 at 3.29 and 1 at 3.35 Å)"}, "lowest_mixture_of_other_formulas": [{"formula": "YMgZn2", "space_group": "Fm-3m", "share_of_atoms": 0.571, "formation_energy_eV_per_atom": -0.361, "structure_is_from": "the Materials Project"}, {"formula": "Mg", "share_of_atoms": 0.429}], "energy_above_that_mixture_meV_per_atom": 59, "lower_form_from_a_second_start": {"space_group": "P4_2/mnm", "cell": {"a": 9.168, "c": 3.567}, "sites": [["Y", "2a", 0, 0, 0], ["Mg", "8i", 0.1826, 0.5806, 0], ["Zn", "4f", 0.3119, 0.3119, 0]]}}, "structure": {"cell": {"a": 8.189, "c": 4.425}, "sites": [["Y", "2a", 0, 0, 0], ["Mg", "8i", 0.1608, 0.5937, 0], ["Zn", "4f", 0.2895, 0.2895, 0]], "relaxed_in": "r²SCAN", "before_relaxation": {"source": "a calculated one from the Alexandria database", "space_group": "P4_2/mnm", "cell": {"a": 8.256, "c": 4.442}, "sites": [["Y", "2a", 0, 0, 0], ["Mg", "8i", 0.1616, 0.5931, 0], ["Zn", "4f", 0.2883, 0.2883, 0]]}}, "notes_on_the_results": {"notes": ["Started from a learned potential's guess instead, DFT relaxes the crystal into another form, with space group P4_2/mnm and 21.42 Å³ per atom, which is 19 meV per atom lower, and which the energy above the hull doesn't count.", "Neighbours in that form: Y has 4 Zn at 3.02 Å, 8 Mg at 3.49 Å and 2 Y at 3.57 Å. Mg has 3 Zn (1 at 2.73 and 2 at 2.77 Å), 5 Mg (1 at 3.07 and 4 at 3.14 Å) and 2 Y at 3.49 Å. Zn has 6 Mg (2 at 2.73 and 4 at 2.77 Å) and 2 Y at 3.02 Å. The shortest Zn–Zn distance is 3.57 Å.", "The other values and the later notes are of the crystal, and not of that form.", "No lower state came from starting with parallel or opposed spins."]}, "run_times": {"relaxation_and_ground_state": ["The learned potential PET-MAD, first guess at the structure, which DFT may not use (14 atoms): 9 s on 4 vCPUs (AMD EPYC).", "r²SCAN single point, 16 runs (14 atoms): from 10 s (112 k-points, light settings) to 28 s (108 k-points, spin-polarised, light settings) on 4 vCPUs (Intel Xeon), summing to 5.1 min.", "r²SCAN single point, 4 runs (28 atoms, spin-polarised, light settings): from 17 s to 23 s (both of those: 54 k-points) on 16 vCPUs (Intel Xeon), summing to 77 s.", "r²SCAN relaxation, 2 runs (14 atoms): 9 s (126 k-points, 7 steps) and 10 s (160 k-points, 5 steps) on 16 vCPUs (Intel Xeon).", "r²SCAN relaxation (14 atoms, 54 k-points, 5 steps): 15 s on 4 vCPUs (Intel Xeon).", "r²SCAN single point with band energies (14 atoms, 160 k-points, bands at 84 k-points): 11 s on 16 vCPUs (Intel Xeon).", "Together these used 51 vCPU-minutes."]}}